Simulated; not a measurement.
{"material": "amorphous Nb₀.₇Ta₀.₃O₂.₅ on monolayer WS₂", "family": "amorphous insulators on monolayer channels", "design": {"channel": "WS2", "host": "Nb", "guest": "Ta", "share": 0.3, "nitrogen": 0}, "what": "one periodic stack of amorphous Nb₀.₇Ta₀.₃O₂.₅ and monolayer WS₂, with two interfaces", "formula": "Nb21Ta9W12H8O79S24", "method": "A stack is periodic, with one perfect trigonal prismatic sheet of 12 formula units between the two faces of a film of the insulator. The film was melted and quenched alone by the learned potential PET-MAD, with every mass set to 25 u, and four hydrogens on each face, which extra anions balance (two H₂O in an oxide). Restraints kept it within 21 Å, the anions apart, and each hydrogen on an anion near its face. That potential, with D3's dispersion, laid the sheet on the film and set the stack's height. Then r²SCAN+rVV10 relaxed its atoms for up to about eight steps at Γ, and r²SCAN at one other k-point lined up the sheet and the film's middle by the potentials at their atoms. The insulator's edges are medians over 6 cells of the glass alone, which PET-MAD quenched and r²SCAN relaxed. They are from PBE0 with 1/ε∞ of exact exchange, in one snapshot of PET-MAD's zero-point and 300 K vibrations. The sheet is cut from the 2H crystal, as r²SCAN+rVV10 relaxes that. Its edges are the free sheet's in HSE06, each moved as spin–orbit coupling moves r²SCAN's. The code is our DFT code, but for the crystal, the spin–orbit shifts and the glass's ε∞, which are VASP's.", "check_against_measurements": {"summary": "This method failed its check, against 20 barriers for holes by photoemission on MoS₂ and WS₂ of one or more layers. A change of insulator was 1.31 eV off (root mean square), where 0.5 was allowed and predicting no change gives 1.28. The values were 1.0 eV off, and the worst, one each of TiO₂ and ZnO, 2.5 eV. Three changes of channel on silica were 0.95 eV off, against 0.57. Six conduction edges by internal photoemission were from 0.4 eV too low to 1.4 eV too high. These figures are from before hydrogen was tethered to the anions in the melt. The channel's gap, which the barrier for electrons subtracts, is unchecked, as are the density, the permittivity and the bonds.", "properties": {}}, "caveats": ["The barriers rest on the dipoles of the film's faces, which the potential and the assumed amount of hydrogen set, and the standard errors leave that out. The potential feels no long-range field, and nothing keeps a film unpolarised. So a stack's barriers are for the film's middle, between faces whose own can differ by 2 eV. An insulator that is grown on a sheet may meet it quite differently, and its screening of the sheet's gap isn't included.", "A stack has a gap if r²SCAN gives it over 0.3 eV at its one k-point. The others are averaged in, and the mean is unsound if they are the majority.", "By our own rule, a cell is partly crystallised if its cations' strongest Bragg peak is over half a perfect crystal's. Glassy ones have 0.15 to 0.4 of it, and some lie between.", "The hybrid's gaps of these glasses can miss those of real films by about 2 eV either way. Silica's is 9.9 eV against a measured 8.9 (Afanas'ev and Stesmans, 2000).", "The quick quench leaves defects in some films, such as molecules of water, or silicon with under four anions."], "this_stack": {"electron_barrier_ev": 0.604, "hole_barrier_ev": 2.556, "r2scan_gap_at_one_k_point_ev": 2.186}, "mean_of_all_stacks": {"electron_barrier_ev": 0.046, "hole_barrier_ev": 3.114, "percent_with_a_gap": 100.0}, "partly_crystallised": false, "strongest_bragg_peak_of_the_cations": 0.291, "closest_pair_across_without_hydrogen": {"atoms": "S–O", "angstrom": 3.05}, "hydrogens_on_no_anion": 0, "oxygens_with_two_or_more_hydrogens": 2, "quench_ps": 14.1, "structure_from_learned_potential": {"lattice_angstrom": [[10.97, 0.0, 0.0], [-5.485, 9.5, 0.0], [0.0, 0.0, 27.647]], "sites_fractional": [["W", 0.179, 0.6688, 0.0551], ["S", 0.8456, 0.3357, 0.9982], ["S", 0.8466, 0.3371, 0.1101], ["W", 0.3465, 0.0025, 0.0557], ["S", 0.0129, 0.6703, 0.9986], ["S", 0.012, 0.6689, 0.1115], ["W", 0.1796, 0.1695, 0.0555], ["S", 0.8464, 0.8358, 0.9987], ["S", 0.8451, 0.8361, 0.1115], ["W", 0.3457, 0.5025, 0.0549], ["S", 0.0128, 0.1687, 0.9988], ["S", 0.0113, 0.1695, 0.1112], ["W", 0.5117, 0.8347, 0.0548], ["S", 0.1794, 0.5028, 0.9982], ["S", 0.1785, 0.5019, 0.1114], ["W", 0.5121, 0.3358, 0.0551], ["S", 0.1799, 0.0019, 0.9997], ["S", 0.1792, 0.0029, 0.112], ["W", 0.6783, 0.6688, 0.055], ["S", 0.3449, 0.3349, 0.9986], ["S", 0.3455, 0.3363, 0.1117], ["W", 0.8449, 0.0017, 0.0548], ["S", 0.5122, 0.6687, 0.9982], ["S", 0.5121, 0.6692, 0.1115], ["W", 0.6785, 0.1688, 0.0547], ["S", 0.3453, 0.8363, 0.9987], ["S", 0.346, 0.8355, 0.1117], ["W", 0.8456, 0.5034, 0.0546], ["S", 0.5113, 0.1685, 0.9986], ["S", 0.5138, 0.1698, 0.1117], ["W", 0.012, 0.8354, 0.0555], ["S", 0.6782, 0.5023, 0.9984], ["S", 0.6792, 0.5028, 0.1114], ["W", 0.0133, 0.3367, 0.0545], ["S", 0.6789, 0.0023, 0.9983], ["S", 0.6784, 0.002, 0.1108], ["O", 0.7367, 0.3824, 0.6439], ["O", 0.9049, 0.926, 0.6866], ["Nb", 0.1284, 0.8134, 0.7625], ["Nb", 0.7888, 0.7271, 0.711], ["Nb", 0.141, 0.0167, 0.3747], ["O", 0.98, 0.7487, 0.7212], ["O", 0.3414, 0.4776, 0.8603], ["O", 0.0852, 0.9747, 0.7755], ["O", 0.7497, 0.1947, 0.4138], ["Nb", 0.8504, 0.5956, 0.5282], ["O", 0.1875, 0.2073, 0.8097], ["Nb", 0.8316, 0.1622, 0.5372], ["O", 0.7674, 0.211, 0.5989], ["O", 0.0405, 0.043, 0.5958], ["O", 0.7904, 0.8791, 0.4629], ["O", 0.6232, 0.6776, 0.546], ["O", 0.5349, 0.5252, 0.3823], ["O", 0.4071, 0.8742, 0.6478], ["O", 0.9455, 0.1967, 0.6586], ["O", 0.4958, 0.4026, 0.6513], ["O", 0.7445, 0.1762, 0.2024], ["Nb", 0.6237, 0.4584, 0.4206], ["O", 0.1918, 0.1914, 0.6995], ["Ta", 0.1546, 0.0147, 0.8421], ["O", 0.9332, 0.1993, 0.3668], ["O", 0.2422, 0.7265, 0.2615], ["Ta", 0.8672, 0.3515, 0.374], ["Ta", 0.3519, 0.7495, 0.587], ["O", 0.7552, 0.4448, 0.3797], ["O", 0.6137, 0.9565, 0.4574], ["Ta", 0.8278, 0.0417, 0.4179], ["O", 0.2134, 0.3432, 0.381], ["Nb", 0.5395, 0.5632, 0.6053], ["O", 0.4554, 0.3218, 0.7492], ["O", 0.4947, 0.1467, 0.6106], ["O", 0.2664, 0.1303, 0.4183], ["O", 0.472, 0.992, 0.3939], ["O", 0.419, 0.8182, 0.3274], ["O", 0.6656, 0.4839, 0.5711], ["O", 0.2882, 0.9991, 0.7301], ["O", 0.7567, 0.9767, 0.5472], ["O", 0.2931, 0.7585, 0.4386], ["Nb", 0.0318, 0.0885, 0.6589], ["O", 0.1433, 0.6825, 0.3554], ["O", 0.9339, 0.7507, 0.5722], ["O", 0.5441, 0.2618, 0.4358], ["O", 0.1317, 0.1275, 0.3175], ["Nb", 0.3911, 0.025, 0.6654], ["O", 0.6708, 0.1857, 0.5158], ["O", 0.1767, 0.0045, 0.5202], ["O", 0.7079, 0.7573, 0.7584], ["Nb", 0.3372, 0.1865, 0.4882], ["O", 0.6708, 0.9045, 0.3761], ["O", 0.2644, 0.9813, 0.3271], ["Nb", 0.1003, 0.5305, 0.7253], ["O", 0.2239, 0.5735, 0.5614], ["Nb", 0.1178, 0.9143, 0.5765], ["O", 0.9027, 0.1605, 0.4744], ["O", 0.7116, 0.9521, 0.2833], ["O", 0.0804, 0.0397, 0.9014], ["Nb", 0.594, 0.3661, 0.6974], ["O", 0.4322, 0.3934, 0.4586], ["Ta", 0.7452, 0.1327, 0.2688], ["O", 0.5014, 0.6946, 0.4489], ["O", 0.5277, 0.0496, 0.2644], ["O", 0.1204, 0.8262, 0.8332], ["O", 0.3515, 0.6192, 0.3728], ["O", 0.7345, 0.5719, 0.4715], ["O", 0.0764, 0.8365, 0.4026], ["O", 0.3584, 0.4274, 0.5743], ["O", 0.9954, 0.4875, 0.4195], ["O", 0.387, 0.0302, 0.4836], ["O", 0.2214, 0.8173, 0.577], ["Nb", 0.2276, 0.6092, 0.3162], ["O", 0.1919, 0.4502, 0.7433], ["Nb", 0.1075, 0.6905, 0.4264], ["Ta", 0.2051, 0.399, 0.5363], ["O", 0.8928, 0.3637, 0.7194], ["Ta", 0.0903, 0.2762, 0.3172], ["Nb", 0.2723, 0.175, 0.7581], ["O", 0.8542, 0.4381, 0.5453], ["O", 0.2355, 0.4752, 0.4722], ["Ta", 0.8903, 0.3396, 0.6535], ["Nb", 0.3465, 0.4766, 0.4192], ["O", 0.2054, 0.2377, 0.5072], ["O", 0.2388, 0.4464, 0.2893], ["O", 0.4469, 0.6628, 0.6209], ["O", 0.5478, 0.1716, 0.7012], ["O", 0.2274, 0.7325, 0.7306], ["Nb", 0.3552, 0.9171, 0.2879], ["O", 0.731, 0.5255, 0.7272], ["Nb", 0.6408, 0.2921, 0.5746], ["O", 0.2173, 0.998, 0.6388], ["O", 0.682, 0.6717, 0.6521], ["O", 0.0241, 0.5882, 0.7831], ["Ta", 0.4783, 0.8195, 0.3988], ["O", 0.759, 0.2659, 0.3132], ["O", 0.4796, 0.8295, 0.5387], ["O", 0.9491, 0.2097, 0.2679], ["O", 0.0139, 0.6759, 0.4879], ["O", 0.477, 0.2611, 0.5338], ["O", 0.248, 0.9897, 0.2331], ["O", 0.0204, 0.2892, 0.5611], ["Nb", 0.551, 0.0964, 0.4514], ["O", 0.0652, 0.5033, 0.6528], ["Nb", 0.6314, 0.8081, 0.5017], ["O", 0.3372, 0.1002, 0.826], ["O", 0.9721, 0.0077, 0.3961], ["O", 0.0372, 0.4355, 0.3296], ["H", 0.6925, 0.9108, 0.316], ["H", 0.2157, 0.0481, 0.2484], ["H", 0.2686, 0.0164, 0.1995], ["H", 0.8316, 0.2357, 0.1857], ["H", 0.4001, 0.55, 0.8377], ["H", 0.9252, 0.5386, 0.7906], ["H", 0.2836, 0.3973, 0.8399], ["H", 0.098, 0.122, 0.9193]]}, "structure_after_r2scan": {"lattice_angstrom": [[10.97, 0.0, 0.0], [-5.485, 9.5, 0.0], [0.0, 0.0, 27.647]], "sites_fractional": [["W", 0.2395, 0.6887, 0.0506], ["S", 0.9063, 0.3558, 0.9938], ["S", 0.9066, 0.3558, 0.1069], ["W", 0.4069, 0.0222, 0.0507], ["S", 0.0728, 0.6889, 0.9937], ["S", 0.0726, 0.6885, 0.1074], ["W", 0.24, 0.1893, 0.0505], ["S", 0.9058, 0.8546, 0.9938], ["S", 0.9058, 0.8555, 0.1073], ["W", 0.4057, 0.5219, 0.0502], ["S", 0.0735, 0.1903, 0.9942], ["S", 0.0728, 0.189, 0.1071], ["W", 0.573, 0.8554, 0.0503], ["S", 0.2398, 0.5231, 0.9935], ["S", 0.24, 0.5224, 0.1074], ["W", 0.5723, 0.3551, 0.0503], ["S", 0.2404, 0.0219, 0.9943], ["S", 0.2397, 0.0221, 0.1073], ["W", 0.7393, 0.6887, 0.0505], ["S", 0.4057, 0.3552, 0.9934], ["S", 0.4064, 0.3559, 0.1072], ["W", 0.9061, 0.0218, 0.0503], ["S", 0.5726, 0.6885, 0.9936], ["S", 0.5723, 0.6885, 0.1071], ["W", 0.7393, 0.1885, 0.0504], ["S", 0.406, 0.8554, 0.9938], ["S", 0.4066, 0.8552, 0.1074], ["W", 0.906, 0.5224, 0.0505], ["S", 0.5727, 0.1884, 0.9936], ["S", 0.5728, 0.1892, 0.1072], ["W", 0.0725, 0.855, 0.0506], ["S", 0.7394, 0.5221, 0.9937], ["S", 0.739, 0.5217, 0.1072], ["W", 0.0738, 0.3567, 0.0504], ["S", 0.7397, 0.0222, 0.9935], ["S", 0.7397, 0.0215, 0.1069], ["O", 0.7197, 0.3783, 0.6437], ["O", 0.8871, 0.9196, 0.6871], ["Nb", 0.1132, 0.8056, 0.7637], ["Nb", 0.7741, 0.7206, 0.7114], ["Nb", 0.1212, 0.0124, 0.3762], ["O", 0.9671, 0.746, 0.721], ["O", 0.2733, 0.4191, 0.8881], ["O", 0.0719, 0.9654, 0.7788], ["O", 0.7287, 0.1875, 0.4142], ["Nb", 0.8333, 0.5904, 0.5287], ["O", 0.1751, 0.1976, 0.8128], ["Nb", 0.8138, 0.1568, 0.5385], ["O", 0.7478, 0.2038, 0.6002], ["O", 0.0291, 0.0423, 0.5973], ["O", 0.7736, 0.8763, 0.4639], ["O", 0.6057, 0.6718, 0.5462], ["O", 0.5168, 0.5206, 0.3833], ["O", 0.3899, 0.8693, 0.6491], ["O", 0.9313, 0.1929, 0.6604], ["O", 0.4749, 0.3913, 0.6505], ["O", 0.7261, 0.1787, 0.2013], ["Nb", 0.6047, 0.4537, 0.4216], ["O", 0.1756, 0.1792, 0.7023], ["Ta", 0.1505, 0.0072, 0.8439], ["O", 0.9162, 0.1969, 0.3687], ["O", 0.2235, 0.7207, 0.2627], ["Ta", 0.848, 0.3461, 0.3746], ["Ta", 0.337, 0.7468, 0.5873], ["O", 0.7335, 0.4362, 0.3807], ["O", 0.5968, 0.9525, 0.4582], ["Ta", 0.8077, 0.0388, 0.4188], ["O", 0.1959, 0.3423, 0.3822], ["Nb", 0.5218, 0.5565, 0.6056], ["O", 0.4392, 0.3244, 0.7498], ["O", 0.4781, 0.1404, 0.6123], ["O", 0.2492, 0.1271, 0.4193], ["O", 0.4513, 0.9885, 0.3959], ["O", 0.3996, 0.8184, 0.3282], ["O", 0.6475, 0.479, 0.5717], ["O", 0.2745, 0.9934, 0.7321], ["O", 0.7404, 0.9715, 0.5479], ["O", 0.2757, 0.7526, 0.4396], ["Nb", 0.0171, 0.084, 0.6608], ["O", 0.1254, 0.6767, 0.3568], ["O", 0.9174, 0.7451, 0.5736], ["O", 0.5251, 0.2575, 0.4392], ["O", 0.11, 0.1229, 0.3194], ["Nb", 0.3712, 0.0183, 0.6667], ["O", 0.6514, 0.1796, 0.5178], ["O", 0.1584, 0.0015, 0.5206], ["O", 0.694, 0.7483, 0.7595], ["Nb", 0.3198, 0.1827, 0.489], ["O", 0.6532, 0.9022, 0.3763], ["O", 0.2453, 0.979, 0.3281], ["Nb", 0.0813, 0.5236, 0.7258], ["O", 0.2072, 0.5708, 0.5625], ["Nb", 0.1, 0.9094, 0.5766], ["O", 0.8833, 0.1576, 0.4755], ["O", 0.6891, 0.9491, 0.2808], ["O", 0.0844, 0.0363, 0.9039], ["Nb", 0.5765, 0.3629, 0.698], ["O", 0.4143, 0.391, 0.4597], ["Ta", 0.7266, 0.1319, 0.267], ["O", 0.4846, 0.6913, 0.4489], ["O", 0.5066, 0.0474, 0.2658], ["O", 0.1206, 0.8204, 0.8343], ["O", 0.3375, 0.618, 0.3726], ["O", 0.7171, 0.5691, 0.4722], ["O", 0.059, 0.8316, 0.404], ["O", 0.3384, 0.4228, 0.5758], ["O", 0.9744, 0.4815, 0.4207], ["O", 0.3682, 0.0238, 0.4855], ["O", 0.2078, 0.8172, 0.5771], ["Nb", 0.2101, 0.6052, 0.3166], ["O", 0.169, 0.4412, 0.7451], ["Nb", 0.0902, 0.6854, 0.4272], ["Ta", 0.1859, 0.3941, 0.5374], ["O", 0.8741, 0.3584, 0.7191], ["Ta", 0.0701, 0.2722, 0.3181], ["Nb", 0.2622, 0.1695, 0.7609], ["O", 0.8356, 0.4316, 0.5454], ["O", 0.2176, 0.4721, 0.4737], ["Ta", 0.8745, 0.3345, 0.6532], ["Nb", 0.3297, 0.4756, 0.4203], ["O", 0.188, 0.2345, 0.5085], ["O", 0.2206, 0.4434, 0.2905], ["O", 0.432, 0.6594, 0.6209], ["O", 0.5295, 0.1703, 0.7024], ["O", 0.2113, 0.7252, 0.7313], ["Nb", 0.3337, 0.915, 0.2879], ["O", 0.7196, 0.5194, 0.7278], ["Nb", 0.6217, 0.2866, 0.5764], ["O", 0.198, 0.9884, 0.6404], ["O", 0.6628, 0.6603, 0.6531], ["O", 0.9977, 0.5808, 0.7823], ["Ta", 0.46, 0.818, 0.3986], ["O", 0.7414, 0.2596, 0.3135], ["O", 0.4636, 0.8262, 0.5389], ["O", 0.9305, 0.2058, 0.2688], ["O", 0.9964, 0.6713, 0.4891], ["O", 0.4554, 0.2542, 0.5361], ["O", 0.2189, 0.9694, 0.2314], ["O", 0.0014, 0.287, 0.5632], ["Nb", 0.533, 0.092, 0.4537], ["O", 0.0501, 0.4985, 0.6534], ["Nb", 0.6134, 0.8025, 0.5019], ["O", 0.3316, 0.0976, 0.825], ["O", 0.9543, 0.0048, 0.398], ["O", 0.0177, 0.4307, 0.3304], ["H", 0.6731, 0.9108, 0.3138], ["H", 0.1787, 0.0239, 0.2439], ["H", 0.2335, 0.9857, 0.1968], ["H", 0.8012, 0.2519, 0.1826], ["H", 0.3435, 0.5049, 0.8724], ["H", 0.8959, 0.5351, 0.7814], ["H", 0.2362, 0.3526, 0.8608], ["H", 0.1019, 0.1208, 0.921]]}, "definitions": "The barrier for holes is the channel's valence edge less the insulator's, and that for electrons is the insulator's conduction edge less the channel's. By our own rule, the glass's valence edge passes over one filled level for every 20 anions, which in oxides usually puts it 0.2 to 0.7 eV under the highest, and with nitrogen can put it further. Its conduction edge passes over up to as many empty levels that are spread over fewer than ten atoms.", "run_times": ["r²SCAN and HSE06 on the channel in our DFT code, 2 runs (3 to 12 atoms): 22 to 28 s each on 16 vCPUs (AMD EPYC, Intel Xeon).", "melt, quench and vibrations of the glass with PET-MAD, 6 runs (105 atoms): 2,056 to 2,418 s each on 4 vCPUs (AMD EPYC).", "r²SCAN relaxation of the glass in our DFT code, 6 runs (105 atoms): 276 to 615 s each on 16 vCPUs (AMD EPYC, Intel Xeon).", "levels of the glass in our DFT code, once with HSE06 and twice with dielectric-dependent PBE0, 6 runs (105 atoms): 325 to 649 s each on 16 vCPUs (AMD EPYC, Intel Xeon).", "melt and quench of the film with PET-MAD, 16 runs (117 atoms): 843 to 2,628 s each on 4 vCPUs (AMD EPYC, Intel Xeon).", "relaxation of the sheet on the film with PET-MAD and D3, 16 runs (153 atoms): 377 to 620 s each on 4 vCPUs (AMD EPYC).", "r²SCAN+rVV10 relaxation of the stack in our DFT code, 16 runs (153 atoms): 57 to 118 s each on 16 vCPUs (AMD EPYC)."]}